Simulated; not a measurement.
{"title": "On fluorinated anatase TiO₂(101), with 10.3 F per nm², one Ti atom takes 4 hfac in exchange for the surface's halide", "sort": "ligand exchange", "process": "A model of a step in thermal atomic layer etching. Materials and reagents are varied systematically, so this pair needn't be a known or workable etch.", "surface": "fluorinated anatase TiO₂(101), with 10.3 F per nm². The reacting atom is one of the top Ti atoms, chosen for its bonds to F. It starts with 4 O and 2 F as neighbours, of which 1 F is terminal.", "notation": "Each energy is that of its equation's right side less the left, so it's negative where energy is released. What isn't in square brackets is a gas. hfac is hexafluoroacetylacetonate.", "series": [{"series": "On fluorides and fluorinated surfaces, a metal atom takes 4 hfac in exchange for the surface's halide", "what_changes": "the surface", "here": "fluorinated anatase TiO₂(101), with 10.3 F per nm²"}, {"series": "On fluorinated anatase TiO₂(101), with 10.3 F per nm², one Ti atom takes 4 of an anionic ligand in exchange for the surface's halide", "what_changes": "the ligand", "here": "hfac"}, {"series": "On fluorinated anatase TiO₂(101), with 10.3 F per nm², one Ti atom takes one hfac after another", "what_changes": "their number", "here": 4}, {"series": "On fluorides and fluorinated surfaces, a metal atom takes as many hfac as its valence", "what_changes": "the surface", "here": "fluorinated anatase TiO₂(101), with 10.3 F per nm²"}], "method": {"slab": "The slab was cut from the bulk crystal, with 4 corrugated layers, of which the lowest is held. Some of the top layer's O were each exchanged for two F, at places that were sought with the learned potential PET-MAD and ranked in r²SCAN+rVV10. Its back has the same ending, which is held too. For this record DFT relaxed all but the 42 held atoms of the slab's 156 (Ti₄₈O₈₄F₂₄), in a periodic cell of 11.33 by 10.25 Å at 90° (1.16 nm²) that is 35 Å high.", "dft": "Plane-wave PAW DFT in our DFT code, with a cutoff of 570 eV (around which the plane waves fade out), a 2×2 mesh of k-points shifted from Γ by 0.5 and 0.5 of a step, Gaussian smearing of 0.02 eV and a dipole correction. Each gas is one molecule in a box, at the same cutoff. Structures were converged on r²SCAN+rVV10's own forces, to 0.03 eV/Å unless a doubt says otherwise, by our optimiser, in which a learned potential only chooses the next point. Each energy is then a single point with a search for lower electronic states, magnetic ones included. The values in HSE06-D3(BJ), rev-vdW-DF2, RPBE and ωB97M-V are such single points on r²SCAN+rVV10's structures, and not those methods' own minima or saddles. RPBE has no dispersion term, so can put a state that dispersion binds, as it does a large adsorbed molecule, far too high.", "search": "Each changed surface was searched with the potential PET-MAD-S 1.6, learned from r²SCAN without spin, with D3(BJ) added, in 480 to 576 relaxations from random starts, short hot dynamics, ligands placed anew and hops of anions. Only forms in which every ligand is whole and bonded to the reacting atom, and no other metal atom has moved by over 1.6 Å, were counted. Those counts include a deeper search, from new starts and with more moves of anions, for the surface with 3 hfac on its Ti atom and 3 F fewer, the surface with 4 hfac on its Ti atom and 4 F fewer and the surface without its Ti atom and 4 F. The vacancy was also searched without the limit on moves, which found nothing over 0.1 eV below the given form. More starts were then made from these states' forms and their relatives' (with other ligands, or more or fewer, on this slab or a like one), and most were first relaxed and ranked with a second learned potential. Such a start led DFT to the given form of [the surface with 3 hfac on its Ti atom and 3 F fewer], [the surface with 4 hfac on its Ti atom and 4 F fewer] and [the surface without its Ti atom and 4 F]. This record's counts and times leave out that ranking, and the starts that weren't kept. Molecules' shapes and spins were searched with the learned potential OrbMol-v2. DFT relaxed the lowest one or few of each, and its own lowest is given. A lower form may exist."}, "known_errors": ["This sort missed our check against the temperatures at which chlorosilanes and TiCl₄ begin to etch fluoride powders, which tests only an order. Over 17 cases, the energy of an atom's whole removal from one flat face in r²SCAN+rVV10 put 28 of 38 like pairs (74%) in the measured order, where the mark was 75% and chance gives 50%. Those cases rest on seven slabs, and no other ligand or sort of surface was tested.", "A search with twice the effort and another seed led DFT to a form of one of the changed surfaces over 0.1 eV lower in 11 of 46 repeated cases (by up to 1.33 eV). Those repeats were made without any deeper search. On halides, slabs with 1.5 to 2.1 times the atoms changed 12 cases' energies by 0.076 eV on average (2.1% of their mean size), and by at most 0.22. VASP, on the same structures and where it found the same total moments, changed 26 cases' energies by 0.035 eV on average (1.3% of their mean size), and by at most 0.18. A finer k-mesh changed 24 cases' energies by 0.007 eV on average (0.2% of their mean size), and by at most 0.08.", "With two or more ligands on the atom, one search alone can miss a far lower form. ", "Molecules and crystals passed our check of the changes between like cases, against measured or tabulated enthalpies, which include the vibrations that these energies lack. r²SCAN+rVV10's mean errors, with their shares of the enthalpies' mean size, were 0.17 eV (5%) for 19 sublimations of halides, 0.10 eV (9%) for 13 gaseous dimers and adducts, 0.31 eV (33%) for 9 gas reactions that each exchange two to four F for Cl (half of it from InF₃ alone) and 0.33 eV (35%) for 4 reactions that form gaseous acetylacetonates. In the first two groups its values mostly lie above the enthalpies. On r²SCAN+rVV10's structures the four shares were 4, 8, 50 and 52% in HSE06-D3(BJ); 11, 10, 39 and 46% in rev-vdW-DF2; 43, 42, 41 and 53% in RPBE; 4, 5, 35 and 24% in ωB97M-V.", "Energies are electronic ones, extrapolated to no smearing, with no zero-point, thermal or entropy terms and no spin–orbit coupling. They hold for this slab and coverage, and the slab's size wasn't varied for this case.", "These are differences between minima. No barrier was calculated, nor any decomposition of the ligands, and each gas is the one written molecule, though some would condense or form larger ones."], "doubts": ["Some of these results are doubtful; see the notes after them."], "values": [{"quantity": "energy to take up the last ligand from its acid", "definition": "[the surface with 3 hfac on its Ti atom and 3 F fewer] + Hhfac → [the surface with 4 hfac on its Ti atom and 4 F fewer] + HF", "eV": {"r²SCAN+rVV10": 0.89, "HSE06-D3(BJ)": 1.41, "rev-vdW-DF2": 1.21, "RPBE": 3.07, "ωB97M-V": 0.98}, "agreement": "The 4 methods with dispersion agree on the sign, and span 0.52 eV, or 58% of r²SCAN+rVV10's value. RPBE, without dispersion, has the same sign as r²SCAN+rVV10."}, {"quantity": "energy for the atom to leave with its ligands", "definition": "[the surface with 4 hfac on its Ti atom and 4 F fewer] → [the surface without its Ti atom and 4 F] + Ti(hfac)₄", "eV": {"r²SCAN+rVV10": 2.52, "HSE06-D3(BJ)": 1.92, "rev-vdW-DF2": 1.42, "RPBE": -2.98, "ωB97M-V": 2.52}, "agreement": "The 4 methods with dispersion agree on the sign, and span 1.10 eV, or 44% of r²SCAN+rVV10's value. RPBE, without dispersion, has the opposite sign to r²SCAN+rVV10."}, {"quantity": "energy for the atom to leave as its plain halide", "definition": "[the starting surface] → [the surface without its Ti atom and 4 F] + TiF₄", "eV": {"r²SCAN+rVV10": 3.5, "HSE06-D3(BJ)": 3.53, "rev-vdW-DF2": 2.78, "RPBE": 1.11, "ωB97M-V": 3.47}, "agreement": "The 4 methods with dispersion agree on the sign, and span 0.75 eV, or 21% of r²SCAN+rVV10's value. RPBE, without dispersion, has the same sign as r²SCAN+rVV10."}, {"quantity": "energy of the whole removal from this site", "definition": "[the starting surface] + 4 Hhfac → [the surface without its Ti atom and 4 F] + Ti(hfac)₄ + 4 HF", "eV": {"r²SCAN+rVV10": 4.23, "HSE06-D3(BJ)": 4.57, "rev-vdW-DF2": 3.81, "RPBE": 3.81, "ωB97M-V": 4.26}, "agreement": "The 4 methods with dispersion agree on the sign, and span 0.76 eV, or 18% of r²SCAN+rVV10's value. RPBE, without dispersion, has the same sign as r²SCAN+rVV10."}], "notes": ["With 3 hfac, 1 of the surface's own O has changed site. That state's energy includes this, on which the methods can differ much.", "With 3 hfac, the Ti atom has moved 2.9 Å from its site, and is already partly removed.", "With 4 hfac, 1 of the surface's own O has changed site. That state's energy includes this, on which the methods can differ much.", "With 4 hfac, the Ti atom has moved 3.2 Å from its site, and is already partly removed.", "Around the vacancy, 1 of the surface's own O has changed site. That state's energy includes this, on which the methods can differ much."], "states": {"about": "All of these are r²SCAN+rVV10's, unless a key names another method. An atom's number is its place in the cell, and a bonded neighbour is any atom within about 1.3 times the sum of the covalent radii. A slab's gap and edges are those of the whole thin slab at its k-points, surface states and underside included, so they aren't the material's own. Those points omit Γ, so they can overstate even the slab's gap, and serve only to compare states. Where a molecule has no bound empty level, its LUMO is a state of its box. The dipole is the whole cell's, and is positive where its positive end is on top. Numbers differ from state to state. Positions are those of the reacting atom, its ligands and their bonded neighbours, or of the atoms around a vacancy, with the vacuum along +z.", "each": [{"state": "the starting surface", "formula": "Ti₄₈O₈₄F₂₄", "bonded_neighbours_Å": {"Ti144": "F156 1.75, F150 1.99, O138 1.93, O137 1.93, O131 1.97, O118 2.07"}, "bonds_that_tie_it_to_the_surface_Å": {"Ti144": [1.93, 1.93, 1.97, 1.99, 2.07]}, "bader_charges_e": {"Ti144": 2.42}, "gap_eV": {"r²SCAN+rVV10": 2.98, "HSE06-D3(BJ)": 4.13}, "band_edges_from_the_vacuum_eV": {"r²SCAN+rVV10": {"highest_filled": -9.61, "lowest_empty": -6.63}, "HSE06-D3(BJ)": {"highest_filled": -10.48, "lowest_empty": -6.35}}, "dipole_e_Å": -0.02, "positions_Å": "O118 7.54 7.32 17.61; O131 7.54 4.38 18.50; O137 9.43 5.88 19.04; O138 5.65 5.88 19.03; Ti144 7.54 6.17 19.33; F150 7.54 8.07 19.91; F156 7.54 5.75 21.02"}, {"state": "the surface with 3 hfac on its Ti atom and 3 F fewer", "formula": "Ti₄₈C₁₅H₃O₉₀F₃₉", "other_starts_relaxed_by_dft_lie_higher_by_eV": [0.61, 0.61, 0.77, 0.92], "bonded_neighbours_Å": {"Ti144": "O137 1.73, O166 1.95, O182 1.96, O168 1.96, O194 2.02, O180 2.19"}, "bonds_that_tie_it_to_the_surface_Å": {"Ti144": [1.73]}, "ligands'_bonds_to_metal_atoms_Å": ["hfac: O154–Ti140 2.04, O166–Ti144 1.95", "hfac: O168–Ti144 1.96, O180–Ti144 2.19", "hfac: O182–Ti144 1.96, F185–Ti141 2.32, O194–Ti144 2.02"], "rise_from_its_starting_place_Å": 2.47, "bader_charges_e": {"Ti144": 2.35, "O154": -1.22, "O166": -1.19, "O168": -1.18, "O180": -1.21, "O182": -1.18, "O194": -1.17, "sum over the ligands": -1.85}, "gap_eV": {"r²SCAN+rVV10": 2.47, "HSE06-D3(BJ)": 3.32}, "dipole_e_Å": 1.04}, {"state": "the surface with 4 hfac on its Ti atom and 4 F fewer", "formula": "Ti₄₈C₂₀H₄O₉₂F₄₄", "other_starts_relaxed_by_dft_lie_higher_by_eV": [0.19, 0.31, 0.31, 0.71, 0.95, 1.0, 1.02], "bonded_neighbours_Å": {"Ti144": "O137 1.78, O165 1.96, O195 1.96, O179 1.98, O181 2.02, O167 2.04"}, "bonds_that_tie_it_to_the_surface_Å": {"Ti144": [1.78]}, "ligands'_bonds_to_metal_atoms_Å": ["hfac: O153–Ti140 2.01, O165–Ti144 1.96", "hfac: O167–Ti144 2.04, O179–Ti144 1.98", "hfac: O181–Ti144 2.02", "hfac: O195–Ti144 1.96, F200–Ti141 2.29, O207–Ti143 1.96"], "rise_from_its_starting_place_Å": 2.61, "bader_charges_e": {"Ti144": 2.38, "O153": -1.21, "O165": -1.19, "O167": -1.18, "O179": -1.17, "O181": -1.23, "O193": -1.16, "O195": -1.2, "O207": -1.2, "sum over the ligands": -2.49}, "gap_eV": {"r²SCAN+rVV10": 1.54, "HSE06-D3(BJ)": 2.32}, "band_edges_from_the_vacuum_eV": {"r²SCAN+rVV10": {"highest_filled": -7.14, "lowest_empty": -5.6}, "HSE06-D3(BJ)": {"highest_filled": -7.61, "lowest_empty": -5.29}}, "dipole_e_Å": 0.65, "positions_Å": "O137 7.34 8.47 20.25; Ti140 3.90 6.19 19.20; Ti141 11.43 6.23 19.06; Ti143 9.36 11.26 19.26; Ti144 7.32 7.92 21.94; O153 3.81 5.70 21.15; C154 4.13 4.81 21.98; C155 2.99 4.07 22.70; F156 3.14 2.75 22.56; F157 1.80 4.42 22.22; F158 3.01 4.36 24.01; C159 5.41 4.38 22.34; C160 6.60 4.99 21.99; C161 7.87 4.19 22.35; F162 7.69 2.90 22.02; F163 8.12 4.26 23.66; F164 8.92 4.67 21.69; O165 6.76 6.11 21.43; H166 5.47 3.47 22.92; O167 7.75 9.54 23.09; C168 7.05 10.02 24.03; C169 7.77 10.87 25.09; F170 7.25 10.64 26.30; F171 9.07 10.61 25.13; F172 7.60 12.18 24.82; C173 5.68 9.87 24.18; C174 4.96 9.15 23.24; C175 3.44 9.21 23.33; F176 3.03 10.47 23.48; F177 2.87 8.69 22.26; F178 3.01 8.53 24.41; O179 5.45 8.45 22.31; H180 5.16 10.38 24.98; O181 7.43 7.06 23.76; C182 7.23 6.99 25.02; C183 5.87 6.37 25.41; F184 5.40 6.84 26.57; F185 5.99 5.03 25.53; F186 4.95 6.60 24.47; C187 8.07 7.32 26.05; C188 9.42 7.77 25.90; C189 10.10 8.14 27.25; F190 11.32 8.63 27.06; F191 10.20 7.06 28.04; F192 9.38 9.06 27.91; O193 10.08 7.89 24.89; H194 7.68 7.22 27.05; O195 9.27 7.70 21.81; C196 10.37 7.98 22.31; C197 11.21 6.71 22.59; F198 10.62 5.84 23.36; F199 12.43 6.96 23.03; F200 11.35 6.04 21.35; C201 10.90 9.25 22.58; C202 10.44 10.44 22.04; C203 10.94 11.76 22.66; F204 11.90 11.58 23.56; F205 9.91 12.36 23.28; F206 11.38 12.60 21.73; O207 9.61 10.59 21.08; H208 11.72 9.31 23.27"}, {"state": "Hhfac", "formula": "C₅H₂O₂F₆", "bonded_neighbours_Å": {"H1": "O14 1.01"}, "bader_charges_e": {"H1": 0.65, "O14": -1.16}}, {"state": "HF", "formula": "HF", "bonded_neighbours_Å": {"H1": "F2 0.92"}, "bader_charges_e": {"H1": 0.72, "F2": -0.72}}, {"state": "the surface without its Ti atom and 4 F", "formula": "Ti₄₇O₈₄F₂₀", "other_starts_relaxed_by_dft_lie_higher_by_eV": [0.09, 0.11, 0.27], "bonded_neighbours_Å": {"F151": "Ti123 1.98, Ti141 2.00", "O138": "Ti121 1.79, Ti140 1.85", "O118": "Ti124 1.79, Ti108 1.86", "O131": "Ti123 1.77, Ti121 1.84", "Ti123": "O131 1.77, O111 1.88, O115 1.97, O130 2.08, F151 1.98, F147 1.98", "Ti124": "O114 1.78, O118 1.79, O129 1.93, O127 1.93, O135 2.14", "Ti140": "O120 1.80, O137 1.84, O138 1.85, O134 1.94, O128 2.07", "Ti141": "F148 1.76, F151 2.00, F144 2.04, O134 1.86, O130 1.89, O117 2.06"}, "gap_eV": {"r²SCAN+rVV10": 2.94, "HSE06-D3(BJ)": 4.1}, "dipole_e_Å": 0.5, "positions_Å": "O118 18.85 7.41 17.59; Ti123 9.31 3.95 18.30; Ti124 18.87 9.12 18.12; O131 7.54 3.99 18.49; O138 16.89 5.73 19.19; Ti140 15.12 6.24 19.05; Ti141 11.41 6.06 19.31; F151 9.44 5.80 19.01"}, {"state": "Ti(hfac)₄", "formula": "TiC₂₀H₄O₈F₂₄", "other_starts_relaxed_by_dft_lie_higher_by_eV": [0.0], "bonded_neighbours_Å": {"Ti1": "8 O at 2.00 to 2.17"}, "bader_charges_e": {"Ti1": 2.38, "O2": -1.16, "O14": -1.16, "O16": -1.16, "O28": -1.16, "O30": -1.16, "O42": -1.16, "O44": -1.16, "O56": -1.16}, "homo_lumo_gap_eV": {"r²SCAN+rVV10": 2.43, "HSE06-D3(BJ)": 3.27}, "positions_Å": "Ti1 11.36 10.81 11.16; O2 9.34 10.44 10.47; C3 8.58 9.47 10.65; C4 7.27 9.56 9.85; F5 6.65 10.72 10.08; F6 7.55 9.48 8.54; F7 6.42 8.57 10.15; C8 8.82 8.35 11.46; C9 9.99 8.30 12.18; C10 10.28 7.10 13.09; F11 11.40 6.49 12.69; F12 9.29 6.21 13.09; F13 10.47 7.51 14.35; O14 10.91 9.17 12.21; H15 8.09 7.56 11.53; O16 10.10 12.08 12.06; C17 10.20 13.24 12.55; C18 8.92 13.68 13.27; F19 7.88 13.64 12.44; F20 8.67 12.86 14.29; F21 9.02 14.93 13.76; C22 11.28 14.09 12.47; C23 12.44 13.67 11.81; C24 13.65 14.61 11.73; F25 14.67 14.08 12.43; F26 13.39 15.82 12.24; F27 14.04 14.77 10.47; O28 12.64 12.56 11.27; H29 11.23 15.08 12.91; O30 12.09 11.04 13.19; C31 13.22 10.85 13.66; C32 13.33 11.21 15.15; F33 13.13 12.53 15.31; F34 12.40 10.56 15.86; F35 14.53 10.91 15.67; C36 14.36 10.41 12.98; C37 14.27 10.10 11.64; C38 15.50 9.62 10.87; F39 15.28 8.42 10.33; F40 16.58 9.53 11.65; F41 15.78 10.48 9.88; O42 13.23 10.15 10.91; H43 15.30 10.29 13.50; O44 11.38 9.20 9.70; C45 11.17 9.22 8.47; C46 11.16 7.81 7.84; F47 11.03 7.86 6.51; F48 10.11 7.12 8.33; F49 12.27 7.15 8.14; C50 10.93 10.34 7.67; C51 10.98 11.59 8.24; C52 10.74 12.84 7.39; F53 10.53 12.54 6.10; F54 11.80 13.65 7.47; F55 9.67 13.50 7.85; O56 11.21 11.86 9.46; H57 10.75 10.23 6.61"}, {"state": "TiF₄", "formula": "TiF₄", "bonded_neighbours_Å": {"Ti1": "F4 1.75, F5 1.75, F3 1.75, F2 1.75"}, "bader_charges_e": {"Ti1": 2.42, "F5": -0.61}}]}, "notes_on_the_results": {"doubts": ["In the surface with 3 hfac on its Ti atom and 3 F fewer the ligands come within 2.6 Å of their periodic images, so its energy is that of a crowded layer.", "In the surface with 4 hfac on its Ti atom and 4 F fewer the ligands come within 2.6 Å of their periodic images, so its energy is that of a crowded layer."]}, "run_times": ["r²SCAN+rVV10 relaxation in our DFT code, with the learned potential PET-MAD choosing the steps, 22 runs (151 to 208 atoms): 128 to 1,040 s each on 16 vCPUs (AMD EPYC, AMD EPYC 9755, Intel Xeon).", "r²SCAN+rVV10 single point in our DFT code, with a search for lower electronic states, 22 runs (151 to 208 atoms): 358 to 3,593 s each on 16 vCPUs (AMD EPYC, AMD EPYC 9755, Intel Xeon).", "search for low forms with the learned potential PET-MAD and D3(BJ), 11 runs (151 to 208 atoms): 2,538 to 7,177 s each on 16 vCPUs (AMD EPYC, Intel Xeon).", "search for low forms with the learned potential PET-MAD and D3(BJ) (156 atoms): 3,564 s on 32 vCPUs (AMD EPYC).", "rev-vdW-DF2 single point in our DFT code, with a search for lower electronic states, 5 runs (151 to 208 atoms): 239 to 622 s each on 16 vCPUs (AMD EPYC 9755, Intel Xeon).", "RPBE single point in our DFT code, with a search for lower electronic states, 5 runs (151 to 208 atoms): 280 to 702 s each on 16 vCPUs (AMD EPYC, AMD EPYC 9755).", "HSE06-D3(BJ) single point in our DFT code, with a search for lower electronic states (156 atoms): 48 s on one H200.", "ωB97M-V single point in our DFT code, with a search for lower electronic states (156 atoms): 125 s on one H200.", "HSE06-D3(BJ) single point in our DFT code, with a search for lower electronic states, 4 runs (151 to 208 atoms): 55 to 62 s each on one H100.", "ωB97M-V single point in our DFT code, with a search for lower electronic states, 4 runs (151 to 208 atoms): 136 to 192 s each on one H100.", "search for a molecule's low forms with the learned potential OrbMol-v2, 4 runs (2 to 57 atoms): 13 to 916 s each on 8 vCPUs (AMD EPYC, Intel Xeon).", "r²SCAN+rVV10 relaxation of a molecule in our DFT code, with the learned potential OrbMol-v2 choosing the steps, 5 runs (2 to 57 atoms): 12 to 509 s each on 16 vCPUs (AMD EPYC).", "r²SCAN+rVV10 single point of a molecule in our DFT code, with a search for lower electronic states (15 atoms): 29 s on 16 vCPUs (AMD EPYC).", "rev-vdW-DF2 single point of a molecule in our DFT code, with a search for lower electronic states, 2 runs (15 to 57 atoms): 20 to 128 s each on 16 vCPUs (AMD EPYC, Intel Xeon).", "RPBE single point of a molecule in our DFT code, with a search for lower electronic states, 2 runs (15 to 57 atoms): 13 to 39 s each on 16 vCPUs (AMD EPYC).", "HSE06-D3(BJ) single point of a molecule in our DFT code, with a search for lower electronic states, 3 runs (5 to 57 atoms): 11 to 19 s each on one H200.", "ωB97M-V single point of a molecule in our DFT code, with a search for lower electronic states, 3 runs (5 to 57 atoms): 10 to 44 s each on one H200.", "r²SCAN+rVV10 single point of a molecule in our DFT code, with a search for lower electronic states, 2 runs (2 to 5 atoms): 32 to 60 s each on 8 vCPUs (AMD EPYC).", "rev-vdW-DF2 single point of a molecule in our DFT code, with a search for lower electronic states, 2 runs (2 to 5 atoms): 18 to 32 s each on 8 vCPUs (AMD EPYC).", "RPBE single point of a molecule in our DFT code, with a search for lower electronic states, 2 runs (2 to 5 atoms): 9 to 19 s each on 8 vCPUs (AMD EPYC).", "HSE06-D3(BJ) single point of a molecule in our DFT code, with a search for lower electronic states (2 atoms): 19 s on 8 vCPUs (AMD EPYC).", "ωB97M-V single point of a molecule in our DFT code, with a search for lower electronic states (2 atoms): 66 s on 8 vCPUs (AMD EPYC).", "a run of our DFT code that needed more memory, 2 runs (57 atoms): 140 to 156 s each on 16 vCPUs (AMD EPYC).", "r²SCAN+rVV10 single point of a molecule in our DFT code, with a search for lower electronic states, 2 runs (57 atoms): 160 to 178 s each on 32 vCPUs (AMD EPYC, Intel Xeon)."]}